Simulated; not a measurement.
{"formula": "ZrCrGe", "space_group": "Pnma", "property": "plasma frequency and Fermi velocity", "method": {"name": "r²SCAN", "program": "The DFT code and BoltzTraP2 26.3.1", "known_error": "In our tests on 28 metals, its plasma frequencies missed the measured ones by 13% in the median and were mostly too high, most of all in the magnets Fe and FeSn, at 1.7 and 2.6 times the measured."}, "notes": ["BoltzTraP2 interpolated the bands from 1170 irreducible k-points. The sums over the Fermi surface are at 300 K, without spin–orbit coupling. The plasma frequency is Drude's, unscreened. All electrons are taken to have one mean free path λ, which isn't calculated. Correlations that make electrons heavier are left out.", "These are the figures of the magnetic order that is given, and can change much with that order.", "The remaining notes are on the crystal's structure and ground state.", "r²SCAN puts the magnetic metals Cr, Fe and Co too low in energy beside many of their compounds, so one that has been made can seem unstable, most of all where that element is among its competing phases.", "r²SCAN can give a metal moments that are too large, or that the real one lacks, and can choose the wrong order.", "r²SCAN's large moments on Cr made several metals' volumes over 5% too large in our tests."], "values": {"plasma_frequency_eV": 2.71, "rms_fermi_velocity_1e5_m_per_s": 2.8, "resistivity_times_mean_free_path_1e-16_ohm_m2": 20.1, "lowest_plasma_frequency_eV": 1.48, "highest_plasma_frequency_eV": 4.21, "resistivity_times_mean_free_path_along_best_axis_1e-16_ohm_m2": 8.7, "resistivity_times_mean_free_path_along_worst_axis_1e-16_ohm_m2": 60.4}, "structure": {"cell": {"a": 6.789, "b": 3.791, "c": 8.035}, "sites": [["Zr", "4c", 0.0346, 0.25, 0.1706], ["Cr", "4c", 0.1296, 0.25, 0.5575], ["Ge", "4c", 0.2591, 0.25, 0.8627]], "relaxed_in": "r²SCAN", "starting_structure": "a calculated one from the Alexandria database"}, "ground_state": {"method": "r²SCAN", "program": "dft", "energy_above_hull_meV_per_atom": 22, "magnetic_order": "antiferromagnetic"}, "notes_on_the_results": {"notes": ["The plasma frequency is 4.21 eV along b, 1.48 along a and 1.48 along c, with a root mean square of 2.71. On their own k-mesh, these sums have 0.62 states per eV and atom at the Fermi level.", "The resistivity times λ is 8.70 × 10⁻¹⁶ Ω m² along b, 56.5 along c and 60.4 along a, with a harmonic mean of 20.1.", "The remaining notes are on the crystal's structure and ground state.", "The crystal lies 22 meV per atom above another structure of this formula, one built by analogy with a form of ZrVGe, in space group I4/mmm."]}, "run_times": {"this_property": ["r²SCAN single point with band energies, 8 runs (12 atoms, 420 k-points, spin-polarised): from 36 s (bands at 180 k-points) to 90 s (bands at 320 k-points) on 16 vCPUs (AMD EPYC), summing to 8.7 min.", "BoltzTraP2, band interpolation and Boltzmann transport, 4 runs (12 atoms, 12 bands): from 4 s (75 irreducible k-points) to 10 s (1,170 irreducible k-points) on 4 vCPUs (AMD EPYC), summing to 23 s.", "Together these used 2.3 vCPU-hours."]}}